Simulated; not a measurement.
{"material": "amorphous SiO₂/largely crystalline HfO₂ with an oxide layer of Bi, at 3.6×10¹⁴ cations/cm²", "family": "thinner and thicker dipole layers between amorphous silica and largely crystalline hafnia", "design": {"dopant": "Bi", "codopant": null, "share": 50, "cations": 4}, "added_cations_1e14_per_cm2": {"Bi": 3.63}, "method": "Learned potentials made this structure. NEP89 quenched the two films, and PET-MAD relaxed them, and then, with every mass set to 25 u, melted the middle of the stack at 5000 K, held it at 3200 K for 4.5 ps, cooled it to 1400 K in 9 ps and then to 100 K, and relaxed it. r²SCAN at 500 eV (PAW, Γ point, dipole correction) then relaxed it for up to 12 steps, towards 0.12 eV/Å. Atoms tagged 0 stayed where the potentials put them, and those tagged 2 moved as one body. The undoped stacks' and crystalline oxides' values were calculated beforehand in the DFT code, with the same PAW files. A threshold shift is the vacuum step of a blank, which is the same stack with a layer of HfO₂, less this stack's. The blank's layer has as many cations as this one. What HSE06 adds to the blank is taken from a blank with eight. No cell was tested for whether bonds still join the silica to the hafnia.", "check_against_measurements": "At this dose the method failed its check. With La, Al and Y, mean shifts from the blank were 0.165 V off, where predicting no shift gives 0.166, though the three came out in the measured order. From the stack with no layer, which wasn't the check's zero, they were 0.05 V off. The measured values were interpolated or scaled from other doses, and the other elements and quantities are unchecked at this one. No measured shift was compared for Bi.", "limits": "There is no silicon channel, gate metal or fixed charge, and the layer was put at the interface by hand. The potentials have no explicit long-range electrostatics. PET-MAD's energies favour large dipoles more than r²SCAN's do, so it probably exaggerates differences between layers. The slab's free faces can set its gap. The melt's height is fixed by an assumed volume for each oxide, which the added thickness mostly repeats.", "note": "This is one small glass. Its step scatters from glass to glass by 0.6 to 1.2 V, depending on the layer, so only the mean of many is a prediction. A state's shares are as the DFT code divides it among the atoms, and another division would give other shares.", "zero_of_the_shifts": "The blank only adds HfO₂ to HfO₂, which should shift nothing, yet its vacuum step lies 0.21 ± 0.05 V from that of the stack with no layer, for an unknown cause. So the zero of these shifts is unsure by about that much, and those from the blank were mostly more negative than the measured ones.", "threshold_shift_of_all_cells_V": {"mean": -0.483, "standard_error": 0.069, "cells": 128, "mean_from_the_stack_with_no_layer": -0.269}, "r2SCAN": {"vacuum_step_hafnia_less_silica_eV": 0.319, "slab_gap_eV": 3.343, "highest_filled_state_shares": {"O": 0.96, "Si": 0.0, "Hf": 0.04, "Bi": 0.0}, "lowest_empty_state_shares": {"O": 0.5, "Si": 0.1, "Hf": 0.03, "Bi": 0.37}, "threshold_shift_V": -1.662, "largest_force_left_eV_per_angstrom": 0.078, "dopants": {"Bi": {"effective_coordination_number": 3.17, "oxygen_bond_angstrom": 2.132, "share_of_its_oxygens_on_Si": 0.38, "share_of_its_oxygens_on_Hf": 0.77}}, "Si_O_Si_bridges": 43, "oxygens_on_one_Si": 10, "O_O_bonds": 0}, "structure_from_the_learned_potentials": {"cell_angstrom": [10.5, 10.5, 28.0], "elements": "O O O O O Si Si O Si Si Si O Si Si O O O Si O Si Si O O Si Si Si O O O O O Si O O O O O O O O Si O O O Si O O O O O O O O Si O O O Si Si O Si Si Si O Si O Si O O O O O Hf O O O Hf O Hf O O O O O O O Hf O O O Hf Hf O O O O Hf O O O O O O Hf Hf O Hf O Hf O O Hf O O Hf Hf O O Hf O Hf O Hf O Hf O Hf O O Hf O Hf O O Hf O O O O O O O Hf Hf Bi Bi O O O Bi O Bi O O", "tags": "1010110000001111001011010011000100110011101000010101110010110100101101102112222212121122122122212121111111122221112221122112111222121212212112111111111111", "positions_angstrom": [[9.092, 7.436, 10.726], [6.463, 9.793, 5.276], [6.192, 7.043, 14.112], [7.145, 3.904, 5.656], [4.703, 5.739, 12.27], [9.41, 0.716, 9.072], [5.062, 9.721, 6.114], [4.737, 3.018, 6.2], [2.286, 0.317, 6.193], [1.471, 7.931, 7.462], [6.609, 5.971, 8.549], [3.157, 4.156, 7.93], [8.756, 5.423, 13.865], [8.392, 5.967, 10.862], [9.548, 9.486, 12.418], [2.05, 7.694, 16.548], [5.326, 6.929, 8.174], [5.747, 4.28, 6.391], [9.102, 6.928, 14.309], [3.699, 2.698, 7.389], [10.067, 8.714, 11.092], [4.633, 3.073, 11.362], [3.79, 0.089, 5.557], [4.145, 4.206, 12.513], [8.681, 3.822, 6.224], [6.807, 9.943, 8.543], [9.972, 9.92, 9.911], [3.476, 8.305, 10.227], [4.597, 8.189, 6.004], [6.177, 4.528, 7.942], [0.676, 4.201, 8.568], [3.985, 2.063, 10.198], [8.748, 3.639, 7.844], [8.982, 10.395, 5.336], [8.113, 5.513, 12.376], [6.939, 5.989, 10.119], [1.889, 9.407, 6.905], [8.011, 6.479, 7.828], [9.782, 2.163, 9.775], [7.761, 0.644, 9.107], [2.167, 4.319, 9.221], [4.516, 2.015, 8.608], [3.855, 0.78, 17.28], [9.978, 0.842, 7.553], [9.97, 1.032, 5.937], [5.452, 10.163, 7.653], [8.366, 7.775, 5.513], [2.514, 2.906, 10.068], [2.732, 6.909, 7.21], [1.21, 7.96, 9.019], [0.962, 0.732, 5.329], [1.057, 8.007, 11.404], [4.152, 0.447, 10.724], [2.09, 7.429, 10.25], [9.45, 2.54, 5.577], [2.49, 1.681, 7.067], [9.35, 4.145, 17.142], [7.912, 9.303, 5.854], [4.673, 9.308, 10.739], [6.096, 9.299, 9.894], [9.066, 6.73, 6.568], [4.9, 7.174, 13.102], [4.341, 6.862, 6.865], [4.889, 5.607, 5.96], [4.232, 2.631, 15.041], [9.337, 5.275, 5.886], [9.735, 3.678, 9.114], [2.935, 1.763, 14.507], [0.046, 7.358, 6.898], [2.318, 5.776, 10.038], [9.276, 4.763, 10.215], [7.828, 9.237, 7.488], [9.652, 9.426, 21.184], [9.635, 2.648, 19.142], [1.881, 5.464, 18.07], [0.265, 0.676, 20.905], [6.984, 7.676, 22.276], [5.832, 2.426, 22.715], [4.393, 2.424, 21.195], [3.024, 9.418, 22.657], [9.266, 9.43, 18.956], [0.58, 5.926, 22.721], [1.869, 2.877, 18.31], [5.833, 5.929, 22.715], [0.084, 0.724, 17.52], [9.006, 8.506, 16.643], [6.984, 4.177, 22.281], [3.023, 5.921, 22.669], [8.06, 1.697, 16.652], [0.266, 4.174, 20.908], [9.649, 2.426, 21.187], [7.848, 4.252, 18.632], [2.987, 0.674, 20.71], [5.512, 4.174, 20.899], [3.024, 2.417, 22.674], [6.55, 7.862, 16.478], [9.651, 5.926, 21.183], [4.537, 2.576, 18.996], [0.58, 2.424, 22.724], [7.166, 2.335, 18.948], [9.072, 1.81, 13.779], [4.22, 8.625, 18.182], [5.516, 1.833, 15.559], [1.95, 1.608, 16.722], [9.003, 2.958, 15.456], [4.24, 5.86, 16.405], [7.768, 8.261, 14.939], [5.514, 7.672, 20.889], [4.395, 5.922, 21.194], [2.99, 7.662, 20.709], [8.271, 2.43, 22.653], [7.656, 8.308, 18.239], [7.702, 4.732, 14.981], [4.233, 5.883, 19.123], [1.732, 7.672, 22.294], [1.731, 4.171, 22.3], [8.24, 4.176, 20.696], [1.828, 10.147, 16.121], [3.605, 4.165, 18.254], [8.24, 0.68, 20.695], [6.981, 0.677, 22.278], [6.126, 3.99, 17.313], [0.394, 9.245, 17.301], [8.271, 9.427, 22.645], [0.346, 4.238, 18.544], [3.442, 3.323, 16.331], [8.667, 0.917, 18.479], [2.988, 4.164, 20.716], [0.581, 9.424, 22.722], [4.397, 9.422, 21.187], [7.19, 6.17, 18.08], [1.733, 0.672, 22.296], [5.076, 8.55, 12.158], [0.268, 7.677, 20.9], [5.786, 1.692, 17.592], [5.832, 9.426, 22.708], [8.272, 5.93, 22.648], [9.562, 5.652, 19.15], [8.242, 7.674, 20.693], [6.869, 10.222, 18.092], [0.588, 2.628, 15.509], [5.51, 0.676, 20.893], [6.208, 5.755, 16.29], [2.789, 7.348, 18.585], [8.046, 0.503, 12.581], [2.476, 6.104, 15.25], [10.002, 4.387, 13.959], [1.376, 8.722, 18.83], [2.536, 4.247, 12.779], [3.903, 9.419, 16.259], [4.769, 3.735, 13.957], [1.128, 2.706, 13.412], [3.546, 7.4, 13.98], [7.339, 9.961, 14.173]]}, "structure_after_r2SCAN": {"cell_angstrom": [10.5, 10.5, 28.0], "elements": "O O O O O Si Si O Si Si Si O Si Si O O O Si O Si Si O O Si Si Si O O O O O Si O O O O O O O O Si O O O Si O O O O O O O O Si O O O Si Si O Si Si Si O Si O Si O O O O O Hf O O O Hf O Hf O O O O O O O Hf O O O Hf Hf O O O O Hf O O O O O O Hf Hf O Hf O Hf O O Hf O O Hf Hf O O Hf O Hf O Hf O Hf O Hf O O Hf O Hf O O Hf O O O O O O O Hf Hf Bi Bi O O O Bi O Bi O O", "tags": "1010110000001111001011010011000100110011101000010101110010110100101101102112222212121122122122212121111111122221112221122112111222121212212112111111111111", "positions_angstrom": [[9.11, 7.437, 10.615], [6.463, 9.793, 5.276], [6.445, 7.128, 13.937], [7.145, 3.904, 5.656], [4.931, 5.894, 12.036], [9.413, 0.719, 9.079], [5.062, 9.721, 6.114], [4.737, 3.018, 6.2], [2.286, 0.317, 6.193], [1.471, 7.931, 7.462], [6.609, 5.971, 8.549], [3.157, 4.156, 7.93], [9.03, 5.476, 13.691], [8.419, 5.976, 10.805], [9.424, 9.389, 12.426], [2.245, 7.785, 16.291], [5.326, 6.929, 8.174], [5.747, 4.28, 6.391], [9.411, 6.989, 14.032], [3.699, 2.698, 7.389], [10.04, 8.7, 11.096], [4.784, 3.194, 11.181], [3.79, 0.089, 5.557], [4.411, 4.37, 12.334], [8.681, 3.822, 6.224], [6.807, 9.943, 8.543], [9.976, 9.95, 9.949], [3.479, 8.362, 10.283], [4.597, 8.189, 6.004], [6.177, 4.528, 7.942], [0.676, 4.201, 8.568], [4.034, 2.114, 10.186], [8.748, 3.639, 7.844], [8.982, 10.395, 5.336], [8.184, 5.513, 12.306], [6.952, 5.989, 10.101], [1.889, 9.407, 6.905], [8.011, 6.479, 7.828], [9.793, 2.165, 9.765], [7.765, 0.651, 9.084], [2.171, 4.341, 9.224], [4.516, 2.015, 8.608], [4.301, 0.896, 16.919], [9.978, 0.842, 7.553], [9.97, 1.032, 5.937], [5.452, 10.163, 7.653], [8.366, 7.775, 5.513], [2.54, 2.935, 10.087], [2.732, 6.909, 7.21], [1.248, 8.01, 9.018], [0.962, 0.732, 5.329], [1.039, 8.025, 11.401], [4.184, 0.514, 10.729], [2.101, 7.47, 10.268], [9.45, 2.54, 5.577], [2.49, 1.681, 7.067], [9.813, 4.262, 16.849], [7.912, 9.303, 5.854], [4.696, 9.376, 10.748], [6.096, 9.315, 9.869], [9.066, 6.73, 6.568], [5.112, 7.25, 12.992], [4.341, 6.862, 6.865], [4.889, 5.607, 5.96], [4.64, 2.756, 14.753], [9.337, 5.275, 5.886], [9.742, 3.67, 9.105], [3.394, 1.862, 14.147], [0.046, 7.358, 6.898], [2.319, 5.812, 10.01], [9.291, 4.773, 10.165], [7.828, 9.237, 7.488], [10.138, 9.582, 20.839], [10.101, 2.773, 18.806], [2.35, 5.583, 17.74], [0.751, 0.832, 20.56], [7.47, 7.831, 21.93], [6.318, 2.582, 22.369], [4.879, 2.58, 20.85], [3.51, 9.573, 22.312], [9.746, 9.552, 18.617], [1.066, 6.082, 22.375], [2.327, 3.006, 18.021], [6.319, 6.085, 22.369], [0.502, 0.868, 17.159], [9.417, 8.654, 16.301], [7.471, 4.332, 21.935], [3.509, 6.076, 22.323], [8.425, 1.838, 16.377], [0.752, 4.33, 20.563], [10.136, 2.582, 20.842], [8.285, 4.4, 18.324], [3.473, 0.83, 20.364], [5.999, 4.33, 20.553], [3.51, 2.572, 22.328], [6.982, 7.987, 16.214], [10.137, 6.082, 20.838], [4.981, 2.678, 18.671], [1.067, 2.579, 22.379], [7.617, 2.486, 18.634], [9.488, 1.801, 13.605], [4.614, 8.711, 17.68], [5.957, 2.005, 15.248], [2.381, 1.725, 16.475], [9.437, 3.07, 15.226], [4.555, 5.963, 16.16], [8.151, 8.411, 14.667], [6.0, 7.828, 20.544], [4.882, 6.078, 20.849], [3.476, 7.818, 20.364], [8.758, 2.585, 22.307], [8.12, 8.428, 17.949], [8.047, 4.802, 14.852], [4.69, 6.062, 18.79], [2.219, 7.827, 21.949], [2.217, 4.327, 21.955], [8.726, 4.332, 20.35], [2.253, 10.272, 15.784], [4.12, 4.315, 17.941], [8.726, 0.836, 20.35], [7.467, 0.832, 21.933], [6.43, 4.165, 17.09], [0.841, 9.352, 16.988], [8.758, 9.582, 22.3], [0.815, 4.368, 18.264], [3.817, 3.436, 16.011], [9.122, 1.049, 18.176], [3.474, 4.319, 20.371], [1.068, 9.579, 22.376], [4.883, 9.578, 20.841], [7.616, 6.304, 17.811], [2.219, 0.828, 21.951], [5.195, 8.686, 12.138], [0.754, 7.832, 20.555], [6.242, 1.8, 17.291], [6.319, 9.582, 22.363], [8.758, 6.086, 22.302], [10.048, 5.822, 18.801], [8.729, 7.83, 20.348], [7.316, 10.338, 17.826], [1.044, 2.776, 15.224], [5.997, 0.832, 20.548], [6.534, 5.919, 16.05], [3.203, 7.508, 18.252], [8.16, 0.672, 12.56], [2.681, 6.102, 15.135], [10.275, 4.443, 13.668], [1.88, 8.98, 18.528], [2.819, 4.41, 12.671], [4.313, 9.587, 15.815], [5.158, 3.903, 13.7], [1.531, 2.75, 13.163], [3.746, 7.397, 13.843], [7.437, 10.138, 14.138]]}, "run_times": ["melt and quench of 2 cells with the learned potential PET-MAD, 64 runs (154 atoms): 1,754 to 5,091 s each on 4 vCPUs (AMD EPYC, Intel Xeon).", "r²SCAN relaxation, 128 runs (154 atoms): 95 to 1,143 s each on 16 vCPUs (AMD EPYC, Intel Xeon).", "HSE06 single point, 4 runs (154 atoms): 344 to 1,081 s each on 16 vCPUs (AMD EPYC, Intel Xeon)."]}